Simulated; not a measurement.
{"formula": "La5Ni5Cu2", "space_group": "C2/m", "property": "optical response and colour of a metal", "method": {"name": "r²SCAN", "program": "dft", "known_error": "In our tests on 21 metals, its reflectance near 633 nm missed the measured one by 4 percentage points in the median, but by 19 to 28 in copper, TiN and AuAl₂, and in an earlier test by 38 in VN."}, "notes": ["The spectrum is that of independent particles, without local fields or spin–orbit coupling. The free electrons' damping isn't calculated, but taken as 0.1 eV. The transitions between bands are smeared by 0.1 eV, and their lifetimes, which would smooth peaks and dips, are left out.", "A reflectance is a flat surface's at normal incidence, and the colour is that of its mirror reflection in daylight. They and ε are means over polarisations. The film is free-standing and has that mean ε, and the sunlight is AM1.5G. The sphere is far smaller than the wavelength, and a value for a range is a mean over photon energy.", "r²SCAN misplaces the f levels of La, so the transitions from or to them are unreliable.", "The lowest plasmon is taken as the first energy at which ε₁ rises through zero with an ε₂ under 2, or under 5 if that zero is sharp. The strongest peak of energy loss can lie far higher. Over 8 eV ε₁ often grazes zero, so the plasmon can be many eV wide, and another zero could have counted. Its energy hasn't been tested against measurement."], "structure": {"cell": {"a": 14.595, "b": 3.883, "c": 11.241, "beta": 127.42}, "sites": [["La", "2a", 0, 0, 0], ["La", "4i", 0.1007, 0, 0.4207], ["La", "4i", 0.1911, 0, 0.8225], ["Ni", "2d", 0, 0.5, 0.5], ["Ni", "4i", 0.2815, 0, 0.3387], ["Ni", "4i", 0.4411, 0, 0.1407], ["Cu", "4i", 0.3473, 0, 0.7356]], "relaxed_in": "r²SCAN", "starting_structure": "a calculated one from the Alexandria database"}, "values": {"unscreened_plasma_energy_of_free_electrons_eV": 2.7, "least_unscreened_plasma_energy_over_polarisations_eV": 2.19, "polarisation_of_plasmon_and_onset": "in the direction in which the crystal conducts best", "lowest_plasmon_eV": 11.37, "interband_onset_eV": null, "reflectance_percent": {"450 nm": 55, "550 nm": 55, "633 nm": 57, "650 nm": 58}, "permittivity_at_633_nm": {"ε1": -2.6, "ε2": 22}, "interband_ε2": {"0.5 eV": 93, "0.75 eV": 44, "1 eV": 28, "1.25 eV": 26, "1.5 eV": 26, "2 eV": 22, "3 eV": 15, "5 eV": 6.2}, "plasmonic_quality_−ε1/ε2_at_633_nm": 0.12, "colour_CIELAB": {"L*": 79, "a*": 1, "b*": 0, "C*": 1}, "sunlight_absorbed_by_an_opaque_piece_percent": 40, "daylight_through_a_10_nm_film_percent": 22, "width_of_hyperbolic_range_eV": 0.0, "absorption_of_a_small_sphere_in_water_um2_per_um3": {"400 to 700 nm": 15, "700 to 1350 nm": 5.3}, "mean_interband_ε2_from_800_to_2500_nm": 38}, "ground_state": {"method": "r²SCAN", "program": "dft", "energy_above_hull_meV_per_atom": 44, "magnetic_order": "none"}, "notes_on_the_results": {"notes": ["The free electrons' plasma energy is 2.70 eV (3.1 along b, 2.7 at 12° from a and 2.2 at 26° from c). The plasmon is given for light polarised in the direction in which the crystal conducts best. That polarisation's ε₁ first rises through zero at 1.12 eV, but with an ε₂ of 25 that is too damped to count as a plasmon. The lowest zero that is sharp, or has little loss, is the plasmon at 11.37 eV.", "For light polarised in the direction in which the crystal conducts best, the ε₂ of the transitions between bands is already over 1 at 0.3 eV, the lowest energy that is looked at, so no onset is given. A clear window, in which it stays under 1 just above the plasmon, is looked for only where the plasmon lies under 5 eV.", "At 633 nm, depending on the polarisation, the reflectance runs from 53 to 60%, a contrast of 7 points.", "The absorption of a small sphere of it in water has no strong, clear peak between 0.5 and 5 eV, but rises to 86 μm² per μm³ by 5 eV. The sphere's plasmon needs ε₁ near −3.5 and a small ε₂.", "From 1.12 eV to 1.74 eV, ε₁ is negative for one polarisation and positive for another. But to count as hyperbolic it has to be larger in size than ε₂ in both, and no such range is 0.05 eV wide. Within that stretch it comes nearest at 1.40 eV, where ε is −5.7 + 24i at 9° from a and 6.6 + 28i along b."]}, "run_times": {"this_property": ["r²SCAN single point with independent-particle optics (12 atoms, 240 k-points, 251 bands, k·p interpolation between the k-points): 92 s on 16 vCPUs (AMD EPYC)."]}}